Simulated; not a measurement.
{"formula": "CsK4Br5", "space_group": "Immm", "property": "effective masses", "method": {"name": "r²SCAN+rVV10 without spin–orbit coupling or phonons, as the bare bands' conductivity masses, averaged over each edge's carriers at 300 K", "program": "The DFT code and BoltzTraP2 26.3.1", "known_error": "In our tests against HSE06 with spin–orbit coupling, r²SCAN's mean masses were 8% off for the electrons of 12 semiconductors and 13% off for the holes of nine, which were mostly too light."}, "notes": ["A carrier's mass is the harmonic mean over directions.", "The distance to the next band is the least at one k-point, among the states within 0.1 eV of the edge.", "The remaining notes are on the crystal's structure and ground state.", "The gap of a halide in r²SCAN+rVV10 is typically 25 to 35% too narrow, by our tests."], "structure": {"cell": {"a": 4.691, "b": 6.745, "c": 23.736}, "sites": [["Cs", "2a", 0, 0, 0], ["K", "4i", 0, 0, 0.2056], ["K", "4i", 0, 0, 0.398], ["Br", "2d", 0.5, 0, 0.5], ["Br", "4j", 0.5, 0, 0.1116], ["Br", "4j", 0.5, 0, 0.302]], "relaxed_in": "r²SCAN+rVV10", "starting_structure": "a calculated one from the Alexandria database"}, "values": {"electron_mass_mₑ": 0.39, "electron_masses_by_direction_mₑ": {"along a": 0.39, "along b": 0.39, "along c": 0.4}, "electron_density_of_states_mass_mₑ": 0.39, "effective_density_of_conduction_states_at_300_K_per_cm3": 6e+18, "conduction_bottom_at": "Γ", "distance_to_the_next_conduction_band_eV": 0.92, "hole_mass_mₑ": 2.2, "hole_masses_by_direction_mₑ": {"along b": 0.91, "along a": 6.9, "along c": 8.6}, "hole_density_of_states_mass_mₑ": 8.1, "effective_density_of_valence_states_at_300_K_per_cm3": 5.8e+20, "valence_top_at": "Γ", "distance_to_the_next_valence_band_eV": 0.0}, "ground_state": {"method": "r²SCAN+rVV10", "program": "dft", "energy_above_hull_meV_per_atom": 24, "magnetic_order": "none"}, "notes_on_the_results": {"notes": ["Two bands meet at the valence top, to within 5 meV."]}, "run_times": {"this_property": ["r²SCAN+rVV10 single point with band energies, 5 runs (10 atoms, 25 k-points): from 4 s (bands at 40 k-points) to 22 s (bands at 320 k-points) on 16 vCPUs (Intel Xeon), summing to 81 s.", "BoltzTraP2, band interpolation and Boltzmann transport (10 atoms, 12 bands, 353 irreducible k-points): 9 s on 4 vCPUs (AMD EPYC).", "Together these used 22 vCPU-minutes."]}}